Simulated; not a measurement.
{"series": "Capture at the levels of N_C–C_i in diamond", "what_changes": "the charge", "about": "These values are gathered from the members' own records, and the series may have further members that aren't given here. A pair of members is compared in the methods that have both. The methods disagree on it if two put it in opposite orders, each by more than any stated margin, and it's otherwise too close to tell if one is within that margin. Signs are counted likewise. A percentage is null where the mean size is within the margin. Agreement between methods doesn't show that they're right.", "quantities": [{"quantity": "the level above the valence band, in eV", "methods_and_checks": ["DFT, in supercells of 120 to 224 sites, with the screened hybrid HSE06, r²SCAN with 1/ε∞ of exact exchange (DD-r²SCAN), the middle-range hybrid HISS and plain r²SCAN. Each has its own band edges and its own curves, along the line between the two charges' minima. A small v is a vacancy. HSE06's levels passed their lab check, missing 55 measured ones, mostly in Si, Ge and GaN, by 0.13 eV on average (10% of the gap), while HISS's and r²SCAN's failed it. HSE06's differences within a host missed by 0.14 eV, nearly their own mean size, its only three in oxides were about 0.4 eV too shallow, and no gate oxide or silicon nitride was checked."], "members": [{"member": "(+1/0)", "note": "Its own record has further notes.", "HSE06": 0.73, "DD-r²SCAN": 0.73, "HISS": 0.92, "r²SCAN": 0.24}, {"member": "(0/-1)", "HSE06": 4.02, "DD-r²SCAN": 4.27, "HISS": 4.59, "r²SCAN": 3.5}], "agreement": {"margin": 0.03, "all methods": {"on_each_member's_sign": {"agree": 2, "disagree": 0}, "on_each_pair's_order": {"agree": 1, "disagree": 0}}, "DD-r²SCAN against HSE06": {"on_each_member's_sign": {"agree": 2, "disagree": 0}, "on_each_pair's_order": {"agree": 1, "disagree": 0}, "mean_difference": 0.125, "mean_absolute_difference_as_percent_of_the_mean_size": 5.3, "mean_absolute_difference_in_changes_between_members_as_percent_of_their_mean_size": 7.6}, "HISS against HSE06": {"on_each_member's_sign": {"agree": 2, "disagree": 0}, "on_each_pair's_order": {"agree": 1, "disagree": 0}, "mean_difference": 0.38, "mean_absolute_difference_as_percent_of_the_mean_size": 16.0, "mean_absolute_difference_in_changes_between_members_as_percent_of_their_mean_size": 11.6}, "r²SCAN against HSE06": {"on_each_member's_sign": {"agree": 2, "disagree": 0}, "on_each_pair's_order": {"agree": 1, "disagree": 0}, "mean_difference": -0.505, "mean_absolute_difference_as_percent_of_the_mean_size": 21.3, "mean_absolute_difference_in_changes_between_members_as_percent_of_their_mean_size": 0.9}}}, {"quantity": "the mean of the two charges' relaxation energies, in eV", "methods_and_checks": ["DFT, in supercells of 120 to 224 sites, with the screened hybrid HSE06, r²SCAN with 1/ε∞ of exact exchange (DD-r²SCAN), the middle-range hybrid HISS and plain r²SCAN. Each has its own band edges and its own curves, along the line between the two charges' minima. A small v is a vacancy. These missed their lab check: 20 in HSE06, mostly in GaN, were too large by 0.17 eV on average (53% of their mean), as an offset and not a factor, though changes within a host were good to 28%."], "members": [{"member": "(+1/0)", "note": "Its own record has further notes.", "HSE06": 0.14, "DD-r²SCAN": 0.12, "HISS": 0.11, "r²SCAN": 0.13}, {"member": "(0/-1)", "HSE06": 0.06, "DD-r²SCAN": 0.06, "HISS": 0.06, "r²SCAN": 0.06}], "agreement": {"margin": 0.03, "all methods": {"on_each_member's_sign": {"agree": 2, "disagree": 0}, "on_each_pair's_order": {"agree": 1, "disagree": 0}}, "DD-r²SCAN against HSE06": {"on_each_member's_sign": {"agree": 2, "disagree": 0}, "on_each_pair's_order": {"agree": 1, "disagree": 0}, "mean_difference": -0.01, "mean_absolute_difference_as_percent_of_the_mean_size": 10.0, "mean_absolute_difference_in_changes_between_members_as_percent_of_their_mean_size": 25.0}, "HISS against HSE06": {"on_each_member's_sign": {"agree": 2, "disagree": 0}, "on_each_pair's_order": {"agree": 1, "disagree": 0}, "mean_difference": -0.015, "mean_absolute_difference_as_percent_of_the_mean_size": 15.0, "mean_absolute_difference_in_changes_between_members_as_percent_of_their_mean_size": 37.5}, "r²SCAN against HSE06": {"on_each_member's_sign": {"agree": 2, "disagree": 0}, "on_each_pair's_order": {"agree": 1, "disagree": 0}, "mean_difference": -0.005, "mean_absolute_difference_as_percent_of_the_mean_size": 5.0, "mean_absolute_difference_in_changes_between_members_as_percent_of_their_mean_size": 12.5}}}]}